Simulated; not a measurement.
{"film": "amorphous In–Ga–Zn oxide (In:Ga:Zn = 1:2:1)", "defect": "one added H", "method": "Plane-wave PAW DFT in VASP 6.6.1, with the potentials In_d, Ga_d_GW, Zn, O and H, at 450 eV, in a periodic amorphous cell of about 72 metal atoms, made self-consistent at the one k-point (¼, ¼, ¼). Each run begins with a rough one in PBEsol, which in a charged cell gives a BRMIX warning, as it starts from neutral atoms. Every run is a single point at a structure that r²SCAN relaxed in our DFT code, in a cell that a learned potential had quenched. A defect's structure is a minimum from a search about one site. It needn't be the lowest there, nor its charge the stable one. The cell has one defect for about 100 O, and a uniform background cancels any charge. Its O are matched to the perfect film's by the least movement, which also names any vacant site, and a distance from the defect is from the nearest of that site and its H. r²SCAN and LAK are meta-GGAs, and HSE06 is a screened hybrid. A quadrupole coupling, as NMR sees it, is C_Q = eQV_zz/h, where V_zz is the largest principal value in size of the electric field gradient at the nucleus, with the atoms at rest and no spin. η is that tensor's asymmetry, from 0 to 1, and near 1 the sign of C_Q means little. Q is 2.85783 for ²H, −25.58 for ¹⁷O, 772 for ¹¹⁵In, 107 for ⁷¹Ga and 122 for ⁶⁷Zn, in mb (Pyykkö, Mol. Phys. 116, 1328, 2018), the last good to 8%. The cores are frozen, so their polarisation is left out. The atoms described are any H, any hydroxyl's O, the nearest metal to any H on metal and, where electrons are trapped, the nearby metal or pair of metals whose spheres gain most s electrons in r²SCAN. Beside an H, those must also match the metals that hold the electrons in our DFT code. If that leaves no O or no metal, the most changed one is added, which is that within 4 Å whose 1s level the defect moves most, up or down. In, Ga and Zn count as bonded to O within 2.65, 2.35 and 2.5 Å, and to H within 2.45, 2.2 and 2.25, and H to O within 1.3.", "film's_making": "The film is modelled by 8 cubic, periodic and stoichiometric cells of 171 atoms, with no surface and no hydrogen of their own. A learned potential cooled each from a melt, at 10 K/ps from 1,900 to 700 K, at no pressure. r²SCAN relaxed the cells to zero pressure, though a cube keeps a shear stress of about 1 GPa, and aged them: it put a vacancy (neutral, and +2) or a proton at each O, or a hydride beside each metal atom, relaxed, undid that and relaxed again, and kept any form that was over 0.04 eV lower with no O–O or metal–metal bond. A wider search can still find lower ones. A sputtered or ALD film isn't made so, and its structure may differ.", "known_errors": "Against PySCF's r²SCAN with all electrons in 11 small molecules, the gradients at In, Ga and Zn were on average 10 to 12% too small with the usual potentials, and 2 to 4% with semicore ones, which free the next s and p shells. With either they were about 4% too small at O, and 3% too large at H. In four cells of amorphous InGaZnO₄, semicore potentials raised In's by 10%, Ga's by 9% and Zn's by 4%. No value here is corrected for that. In five defects' cells with the usual potentials, a cutoff of 600 eV or four k-points moved an element's in r²SCAN by under 1% on average. No larger cell was tried, and no second code has repeated a film.", "lab_check": "Against seven measured couplings of Zn, Ga and O in crystalline oxides and hydroxides, r²SCAN's median miss was 20%, which misses our bar of 15%, LAK's 20% and HSE06's 18%. r²SCAN's were 20 to 26% too small at three Ga, 43% at the one Zn, and up to 17% too large at three O. With semicore potentials, which we tried afterwards, its median miss was 18%. We found none at In or H, or in a film.", "series": "Quadrupole couplings: added H atoms in amorphous In–Ga–Zn oxide (In:Ga:Zn = 1:2:1)", "cell": {"name": "cell 2, site 80", "atoms_with_no_defect": "In18 Ga36 Zn18 O99", "side_Å": 12.88, "film's_density_g/cm³": 5.66}, "charge": "+1", "hydrogen_is": "a hydroxyl", "atoms_within_4_Å_of_the_defect_or_described_below,_by_their_numbers_in_this_cell,_xyz_in_Å": "H 171: 0.00 0.00 0.00; O 77: 0.71 -0.13 0.66; O 138: -1.53 -0.61 -1.20; O 130: 0.00 1.81 -1.65; Ga 36: 0.02 -1.68 1.85; O 135: -1.72 -1.16 1.62; O 118: 1.19 -1.13 -2.09; In 5: 2.33 -1.23 -0.39; O 75: -0.46 2.27 1.43; Zn 60: -2.30 0.68 1.34; In 9: 0.99 1.18 2.47; Ga 32: 0.09 2.94 -0.22; Ga 31: 1.01 0.66 -2.70; Ga 25: -1.85 1.08 -2.06; O 104: 0.99 -2.76 0.75; Ga 42: -0.62 -1.66 -2.46; O 103: -2.51 1.71 -0.36; O 105: 2.90 0.91 -0.96; O 142: 1.16 -0.81 3.15; O 90: -0.54 0.09 -3.57; In 13: -3.44 -1.21 -0.51; O 168: 3.00 1.42 1.94; Ga 19: 3.21 2.22 0.28; O 80: -0.56 -3.43 -1.80; O 123: 1.85 3.54 0.19", "nuclei": [{"nucleus": "²H of atom 171", "is": "a hydroxyl's H", "neighbours_(and_how_many_O_each_metal_has)": "nearest O at 0.978 and 2.04 Å; its O has Ga at 2.07 Å (5 O), In at 2.23 Å (6 O), In at 2.25 Å (5 O)", "C_Q_MHz": {"r²SCAN": 0.257, "LAK": 0.256, "HSE06": 0.258}, "η": {"r²SCAN": 0.05, "LAK": 0.05, "HSE06": 0.05}}, {"nucleus": "¹⁷O of atom 77", "is": "a hydroxyl's O", "neighbours_(and_how_many_O_each_metal_has)": "Ga at 2.07 Å (5 O), In at 2.23 Å (6 O), In at 2.25 Å (5 O); H at 0.978 Å", "from_the_defect_Å": 0.98, "in_the_perfect_film": "Ga at 2.00 Å (5 O), Zn at 2.10 Å (5 O), In at 2.11 Å (5 O), In at 2.12 Å (5 O)", "moved_from_there_Å": 0.29, "in_the_perfect_film_in_r²SCAN": {"C_Q_MHz": -2.65, "η": 0.73}, "C_Q_MHz": {"r²SCAN": -5.88, "LAK": -6.18, "HSE06": -5.86}, "η": {"r²SCAN": 0.3, "LAK": 0.26, "HSE06": 0.33}}, {"nucleus": "¹¹⁵In of atom 5", "is": "the most changed metal within 4 Å", "neighbours": "O at 2.02, 2.05, 2.23, 2.29, 2.33 and 2.60 Å; nearest metal Ga at 3.24 Å", "from_the_defect_Å": 2.66, "in_the_perfect_film": "O at 2.05, 2.06, 2.12, 2.26 and 2.26 Å; nearest metal Ga at 3.06 Å", "moved_from_there_Å": 0.37, "in_the_perfect_film_in_r²SCAN": {"C_Q_MHz": -268, "η": 0.4}, "C_Q_MHz": {"r²SCAN": -402, "LAK": -401, "HSE06": -424}, "η": {"r²SCAN": 0.3, "LAK": 0.29, "HSE06": 0.31}}], "other_atoms_within_4_Å": {"columns": "the atom (and its neighbours), its distance from the defect in Å, C_Q in MHz in the perfect film in r²SCAN, the same here in r²SCAN, LAK and HSE06, and η here in r²SCAN", "rows": ["O 138 (InGa2) 2.04 4.32 3.48 3.28 3.65 0.07", "O 130 (Ga3) 2.45 5.22 5.17 4.80 5.39 0.83", "Ga 36 (5 O) 2.50 13.2 -21.1 -21.4 -22.1 0.72", "O 135 (GaZn2, was InGaZn2) 2.63 2.14 2.50 -2.29 2.68 0.95", "O 118 (InGa2) 2.65 4.59 4.84 4.62 5.00 0.24", "O 75 (InGa2Zn) 2.72 3.00 4.54 4.30 4.72 0.35", "Zn 60 (5 O) 2.74 22.5 19.7 20.3 20.3 0.46", "In 9 (5 O) 2.91 -219 173 170 180 0.68", "Ga 32 (4 O) 2.95 10.7 13.6 13.8 14.0 0.26", "Ga 31 (4 O) 2.96 17.7 16.9 17.0 17.5 0.99", "Ga 25 (5 O) 2.97 -30.1 -29.6 -30.1 -30.8 0.48", "O 104 (In2Ga) 3.03 3.56 3.68 3.41 3.90 0.22", "Ga 42 (5 O) 3.03 12.7 13.1 13.1 13.5 0.53", "O 103 (Ga2Zn) 3.06 4.71 5.21 4.93 5.34 0.23", "O 105 (In2Ga) 3.19 -3.92 -4.17 -3.95 -4.30 0.75", "O 142 (InGaZn2) 3.45 2.12 2.20 2.12 2.23 0.62", "O 90 (InGa3) 3.61 -3.22 -3.08 -2.86 -3.28 0.36", "In 13 (4 O, was 5 O) 3.68 -212 183 182 195 0.41", "O 168 (InGa2) 3.85 5.20 5.30 4.96 5.52 0.28", "Ga 19 (4 O) 3.91 13.3 -13.1 -13.2 -13.6 0.95", "O 80 (InGa2) 3.92 6.06 5.93 5.45 6.22 0.17", "O 123 (Ga3) 3.99 5.79 5.84 5.39 6.07 0.37"]}, "run_times": ["r²SCAN ground state, with core levels and field gradients, in VASP, 2 runs (171 to 172 atoms): 745 to 840 s each on 16 vCPUs (AMD EPYC).", "LAK ground state, with core levels and field gradients, in VASP (172 atoms): 1,045 s on 16 vCPUs (AMD EPYC).", "HSE06 ground state, with core levels and field gradients, in VASP (172 atoms): 3,221 s on 16 vCPUs (Intel Xeon)."]}